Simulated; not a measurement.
{"formula": "RbCeCo2Cl8", "space_group": "R-3", "property": "electric field gradients and quadrupole couplings", "method": {"name": "r²SCAN+U+rVV10 (U = 2.3 eV on Co)", "program": "dft", "known_error": "In our tests on 74 crystals, none a known magnet or with a U, 83 quadrupole couplings lay typically 10% from the measured ones, but small ones can be far off, and in four salts with nearly degenerate d orbitals Fe's Mössbauer splittings were mostly 1.6 to 3 times too large."}, "notes": ["The gradients are for atoms at rest. Vzz is the tensor's principal value of largest size. A coupling is the size of eQVzz/h, for the isotope's tabulated quadrupole moment Q (Stone, IAEA, INDC(NDS)-0833, 2021). A site's number counts its element's sites in the structure's order.", "Spin–orbit coupling is left out, which can move the gradients at and beside Ce. In our tests it moved some heavy elements' by next to nothing, and Bi's in Bi₂Se₃ by over half.", "The gradients are those of the magnetic state, whose order, uneven filling of the orbitals or slight distortion can give a site a gradient or an asymmetry that the structure's symmetry forbids. Where it makes a site's atoms differ, the largest is given. An NQR line leaves out the hyperfine field of that order, which would split it.", "The remaining notes are on the crystal's structure and ground state.", "r²SCAN leaves the 4f electron of trivalent Ce at the Fermi level, which can make an insulator a metal. A partly filled 4f shell has several states in r²SCAN, and a calculation can end in one that is up to 0.1 eV per atom above the lowest.", "Beside the open 4f shell of trivalent Ce, Eu or Yb, the gap in r²SCAN+U+rVV10 usually opens at the 4f levels, and was 4 to 8 times too narrow in our tests on five oxides.", "r²SCAN+U+rVV10 can choose the wrong magnetic order, or give one to a crystal that really has none."], "caution": "The crystal's structure or ground state is in some doubt; see the notes after the results.", "structure": {"cell": {"a": 6.432, "c": 27.431}, "sites": [["Rb", "3a", 0, 0, 0], ["Ce", "3b", 0, 0, 0.5], ["Co", "6c", 0, 0, 0.2545], ["Cl", "6c", 0, 0, 0.3347], ["Cl", "18f", -0.0124, 0.3453, 0.4417]], "relaxed_in": "r²SCAN+U+rVV10 (U = 2.3 eV on Co)", "starting_structure": "a calculated one from the Alexandria database"}, "values": {"sites": {"Rb": {"Vzz_1e21_V_per_m2": 0.94, "asymmetry": 0.0, "isotope": "87Rb", "quadrupole_coupling_size_MHz": 3.02, "highest_NQR_line_MHz": 1.51}, "Ce": {"Vzz_1e21_V_per_m2": null}, "Co": {"Vzz_1e21_V_per_m2": 0.7, "asymmetry": 0.0, "isotope": "59Co", "quadrupole_coupling_size_MHz": 7.12, "highest_NQR_line_MHz": 1.52}, "Cl1": {"Vzz_1e21_V_per_m2": 10.2, "asymmetry": 0.0, "Vzz_axis": "along c (towards a neighbouring Co)", "isotope": "35Cl", "quadrupole_coupling_size_MHz": 20.1, "highest_NQR_line_MHz": 10.1}, "Cl2": {"Vzz_1e21_V_per_m2": 8.32, "asymmetry": 0.52, "Vzz_axis": "at 13° to its shortest bond (to Co)", "isotope": "35Cl", "quadrupole_coupling_size_MHz": 16.4, "highest_NQR_line_MHz": 8.58}}}, "ground_state": {"method": "r²SCAN+U+rVV10", "program": "dft", "energy_above_hull_meV_per_atom": 85, "magnetic_order": "ferromagnetic", "kind_of_order_is_decided_in_this_method": false}, "notes_on_the_results": {"notes": ["In 10²¹ V/m², Vzz comes out as −1.05 (asymmetry 0.00) at Ce. That isn't given as a value, since the f shell may be partly filled, and this calculation can't be relied on for which of its orbitals are filled.", "By Löwdin's projections, Cl1's p orbital along the axis of Vzz holds 1.77 electrons, and the two across it 1.94 each on average; Cl2's p orbital along the axis of Vzz holds 1.76 electrons, and the two across it 1.89 each on average. These counts move charge from anions to cations, so they compare only between sites with like neighbours, and to about 0.03 electron. In our tests an imbalance of under 0.2 electron followed the gradient poorly.", "The remaining notes are on the crystal's structure and ground state.", "The magnetic order is undecided, since the lowest states are too close to rank with confidence.", "The electrons with a U may settle in several states, and this is the lowest that a search found in this cell."]}, "run_times": {"this_property": ["r²SCAN+U+rVV10 single point with electric field gradients (12 atoms, 196 k-points, spin-polarised): 77 s on 16 vCPUs (Intel Xeon).", "r²SCAN+U+rVV10 single point (12 atoms, 196 k-points, spin-polarised): 44 s on 16 vCPUs (AMD EPYC).", "Together these used 32 vCPU-minutes."]}}